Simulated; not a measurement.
{"formula": "Ca6HfO8", "space_group": "Fm-3m", "property": "point defect", "of": {"defect": "Hf on Ca's site"}, "method": {"name": "r²SCAN supercell at one k-point, searched from several starting structures in PBEsol, relaxed in VASP, given its energies by single points in our DFT code, corrected for its size, and set against HSE06's band edges", "program": "VASP 6.6.1 for the supercells' structures, with our DFT code for their energies, our DFT code for the band edges and the permittivity, and pydefect 0.10.1 for the correction", "known_error": "This sort of defect wasn't checked systematically, but donors' levels deeper than 0.1 eV were 0.4 eV from measured ones on average, and anion vacancies' 0.6 eV; formation energies were 0.5 eV off for Schottky and Frenkel pairs, nearly all in halides, and a like calculation of neutral oxygen vacancies was 0.8 eV off. All those tests but the oxygen vacancies' had VASP's energies for the supercells, and not our DFT code's. The cells weren't relaxed again in our DFT code, which would usually change the energies only slightly. A capture's relaxation and emission peak are more sensitive to that."}, "notes": ["The remaining notes are on the crystal's structure and ground state.", "The gap in r²SCAN is typically 20 to 30% too narrow, by our tests."], "caution": "Some of these results are doubtful; see the notes after them.", "values": {"host_band_gap_eV": 5.85, "stable_charges": [2, 1, 0, -1], "transition_levels": [{"charges": "+2/+1", "above_valence_band_eV": 4.98, "below_conduction_band_eV": 0.87}, {"charges": "+1/0", "above_valence_band_eV": 5.33, "below_conduction_band_eV": 0.52}, {"charges": "0/-1", "above_valence_band_eV": 5.54, "below_conduction_band_eV": 0.31}], "formation_energy_with_fermi_level_at_valence_band_top_eV": {"+2": -7.61, "+1": -2.63, "0": 2.7, "-1": 8.23, "-2": 14.57}, "formation_energy_with_fermi_level_in_mid_gap_eV": -1.77, "growth_for_these_energies": {"favours_the_defect": "most", "chemical_potentials_from_elements_at_0_K_eV": {"Hf": 0.0, "Ca": -0.52}, "in_equilibrium_with": ["the phases into which the crystal would decompose, in its place", "elemental Hf", "solid CaO from the Materials Project", "solid CaHfO₃ from the Materials Project"]}, "opposite_growth": {"chemical_potentials_from_elements_at_0_K_eV": {"Hf": -9.63, "Ca": -5.34}, "in_equilibrium_with": ["the phases into which the crystal would decompose, in its place", "O₂ gas at 1000 K and 1 bar", "solid CaO from the Materials Project", "solid CaHfO₃ from the Materials Project"], "adds_to_formation_energy_eV": 4.81}, "unpaired_electrons": {"+2": 0, "+1": 1, "0": null, "-1": 3}, "capture_of_a_carrier": {"charge_before": 1, "captures": "hole", "zero_phonon_line_eV": 4.98, "relaxation_energy_eV": 0.78, "mean_phonon_energy_meV": 64, "huang_rhys_factor": 12.1, "classical_barrier_to_nonradiative_capture_eV": 5.66, "emission_peak_if_radiative_eV": 4.2, "emission_width_at_300_K_eV": 0.57}}, "structure": {"cell": {"a": 9.529}, "sites": [["Ca", "24d", 0, 0.25, 0.25], ["Hf", "4a", 0, 0, 0], ["O", "8c", 0.25, 0.25, 0.25], ["O", "24e", 0.2202, 0, 0]], "relaxed_in": "r²SCAN", "starting_structure": "a calculated one from the Materials Project"}, "ground_state": {"method": "r²SCAN", "program": "our DFT code", "energy_above_hull_meV_per_atom": 12, "magnetic_order": "none"}, "notes_on_the_results": {"notes": ["Charges from +2 to −4 were calculated, in a supercell of 60 atoms whose images lie 9.5 Å apart. There, at one mean-value k-point, away from Γ, VASP relaxed 27 defect structures with PBEsol, and then, with r²SCAN, the best at each charge that the defect held. A relaxation stops, often at its first step in the second functional, once it is predicted to gain under 4 meV more in the first or 8 meV in the second, and that gain is counted. One that runs out of steps may have up to 50 meV left. The size correction (after Kumagai and Oba) uses a static permittivity of 12.4.", "Aligned by the mean electrostatic potential, HSE06's valence-band top lies 0.72 eV below r²SCAN's, and its conduction-band bottom 0.39 eV above r²SCAN's, whose gap is 4.73 eV with the supercell's settings. These values leave out spin–orbit coupling, which narrows the ground state's gap by 0.04 eV. Unless it is said below, a deep level stays put while those edges move, so its depth changes by that edge's shift.", "The formation energies and levels are from single points in our DFT code with r²SCAN, at the same k-point, on the structures that VASP relaxed: the perfect cell's and the defect's at charges of +2, +1, 0, −1, −2, −3 and −4. The elements' energies are our DFT code's too, as the chemical potentials are. The structures, the spins, the orbitals that decide which states count and the relaxation that follows a capture are VASP's. So are r²SCAN's own gap and band edges above, and the energy by which the perfect crystal traps a carrier, which therefore compares only roughly with the energies here.", "At a charge of +2, it has 6 O at 2.14 Å, where Ca had 6 O at 2.39 Å. At a charge of +1, with one unpaired electron and 52% of the atoms' spin on one Hf, it has 6 O at 2.17 to 2.21 Å, where Ca had 6 O at 2.39 Å. At a charge of 0, it has 6 O at 2.18 to 2.26 Å, where Ca had 6 O at 2.39 Å. At a charge of −1, with three unpaired electrons and 60% of the atoms' spin on one Hf, it has 6 O at 2.35 Å, where Ca had 6 O at 2.39 Å.", "These energies put the crystal 12 meV per atom above its competing phases of other formulas, which is within the functional's error, so it is taken as level with them, which narrows the chemical potentials' range or fixes them.", "At a charge of +1 the defect can capture a hole from the valence-band top, which frees 4.98 eV. The atoms then move, by 0.9 amu^½ Å in mass-weighted distance, and give 0.78 eV to phonons, so the emission peaks at 4.20 eV. Of that relaxation, 0.45 eV is the correction for the cell's size, mostly for the ions' polarisation beyond it. The motion and its forces are only those within the cell. By the forces that set off that motion, the phonons' mean energy is 64 meV, and so the Huang–Rhys factor is 12. That makes the band 0.53 eV wide at half its height in the cold, and 0.57 eV at 300 K. The two states' parabolas cross 5.7 eV up, which is the classical barrier to capture without light. Any error in HSE06's gap passes into these energies. Stiff modes rule the phonons' mean energy, so the Huang–Rhys factor is a lower bound. This isn't the light of a transition within Hf's own d or f shells, which wasn't calculated. The hole is taken from its band's edge, though by this method it first traps itself in this crystal, by 0.51 eV, which would lower the zero-phonon line by as much. In our tests in GaN, this method's emission peaks were 0.15 to 0.9 eV too low.", "Where Hf has a partly filled d or f shell, its levels are less sure, since r²SCAN misplaces such a shell. The spin isn't settled, since with two unpaired electrons the charge of 0 lies only about 0.04 eV higher than with none.", "These numbers aren't settled, and are only for information. With the Fermi level at the valence-band top, the formation energy came out at 21.64 eV at a charge of −3 and 27.66 eV at −4.", "O₂ is taken as no richer than at 1000 K and 1 bar, and all else is at 0 K. With the Fermi level less than 3.81 eV above the valence-band top its energy is below zero, so it would form until it had pushed the Fermi level back.", "At a charge of −2, where it isn't stable, the last carriers may be the band's own, which only so small a cell holds near the defect. The level (0/−1) lies inside r²SCAN's own conduction band, and would leave the gap if it moved with that edge to HSE06's. The charge 0 is stable by only 0.10 eV, which is within this method's error, so it may not be stable at all. Each charge's spin was chosen at a k-point that splits degenerate levels, and in PBEsol unless another came close there, so a higher one may be the true one. Only the nearest neighbours are listed, so longer bonds may be left out. HSE06 often makes so wide a gap too narrow, by a few tenths of an eV or, in the widest, by over 2 eV, so levels may lie further from one edge or both than is given, and one just inside the true gap may be missed. The edges' error also passes into the formation energies of charged states, and of those with a shallow or localised carrier."]}, "run_times": {"this_property": ["Our DFT code, r²SCAN single point, 9 runs: from 7 s (15 atoms, 4×4×4 k-mesh) to 39 s (60 atoms, 1 k-point, spin-polarised, charged cell) on 4 vCPUs, summing to 3.7 min.", "Our DFT code, HSE06 single point (15 atoms, 3×3×3 k-mesh): 24 s on 16 vCPUs (AMD EPYC).", "Our DFT code, r²SCAN single point with band energies (15 atoms, 5×5×5 k-mesh, bands at 4 k-points): 7 s on 4 vCPUs (AMD EPYC).", "Our DFT code, r²SCAN DFPT Γ-point phonons, permittivity and Born charges with their ground state (15 atoms, 4×4×4 k-mesh, further k-points of its own for the field's response): 23 s on 16 vCPUs (AMD EPYC).", "pydefect, finite-size charge corrections, 29 runs: 2 to 3 s each on 4 vCPUs (AMD EPYC), summing to 81 s.", "Its runs, timed or not, include those on the perfect crystal, and any on an element, but not those behind its hull of competing phases."]}}